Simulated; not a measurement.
{"formula": "RbBiGeS4", "space_group": "P2_1/c", "property": "relaxed structure and ground state", "method": {"name": "r²SCANh", "program": "dft", "in_general": "The crystal is relaxed with density functional theory in a plane-wave PAW code, using r²SCANh, a hybrid of r²SCAN with a tenth of exact exchange, with spin. DFT starts from a learned potential's guess (PET-MAD or PET-OMat) where that lies near the starting structure, and from the starting structure too where the guess goes far. A few collinear magnetic orders are tried wherever a moment survives, and the relaxation keeps the starting symmetry unless such an order lowers it. All this is at 0 K, for perfectly ordered crystals, without zero-point energy, spin–orbit coupling, a Hubbard U or long-range dispersion forces. Here r²SCAN relaxes each crystal first and searches its magnetic orders. r²SCANh then relaxes it again on a coarser k-mesh, and its energy is corrected to the usual mesh by the change that r²SCAN shows between the two. That leaves an error of about 2 meV per atom in an insulator, and up to 20 in a metal. Where both functionals give a crystal no moments and a gap of over 0.15 eV, and r²SCAN shows that the coarser mesh displaces its structure, that is corrected in the same way.", "caveats": ["Spin–orbit coupling, which is left out, may narrow this gap. In our tests on 266 insulators with bismuth, pooled over methods from PBE and r²SCAN to hybrids and G₀W₀, it took 0.45 eV off the gap in the median, and up to 1.7."]}, "values": {"volume_Å3_per_atom": 28.28, "density_g_per_cm3": 4.15, "formation_energy_eV_per_atom": -0.763, "band_gap_eV": 2.87, "least_direct_gap_eV": 2.99, "magnetic_order": "none"}, "structure": {"cell": {"a": 6.655, "b": 6.933, "c": 18.073, "beta": 108.24}, "sites": [["Rb", "4e", 0.2168, 0.2443, 0.4659], ["Bi", "4e", 0.2633, 0.1794, 0.2209], ["Ge", "4e", 0.2942, 0.7295, 0.8418], ["S", "4e", 0.0821, 0.7372, 0.4128], ["S", "4e", 0.095, 0.6725, 0.7187], ["S", "4e", 0.4897, 0.516, 0.1328], ["S", "4e", 0.5025, 0.0117, 0.1454]], "relaxed_in": "r²SCANh", "starting_structure": "a measured one from the Crystallography Open Database", "before_relaxation": {"space_group": "P2_1/c", "cell": {"a": 6.586, "b": 6.856, "c": 17.981, "beta": 109.07}, "sites": [["Rb", "4e", 0.2097, 0.2431, 0.4646], ["Bi", "4e", 0.2653, 0.1829, 0.2193], ["Ge", "4e", 0.2988, 0.7263, 0.8437], ["S", "4e", 0.087, 0.7398, 0.4152], ["S", "4e", 0.0954, 0.6712, 0.719], ["S", "4e", 0.4796, 0.521, 0.1309], ["S", "4e", 0.4964, 0.0103, 0.1426]]}}, "measured": ["Measured at 153 K: a = 6.586 Å, b = 6.856 Å, c = 17.981 Å and β = 109.07° (Yao et al., Inorganic Chemistry, 2002; COD 4319064). The relaxed volume is 3.2% larger. In the measured cell, the relaxed fractional coordinates put every atom within 0.08 Å of its measured place."], "notes_on_the_results": {"notes": ["Relaxed RbBiGeS₄: space group P2_1/c, 28 atoms in the primitive cell, 28.28 Å³ per atom, 4.15 g/cm³", "Neighbours: Rb has 8 S at 3.38 to 3.68 Å. Bi has 7 S at 2.67 to 3.43 Å. Ge has 4 S at 2.18 to 2.24 Å [GeS₄ tetrahedron, angles 103 to 117°]. S1 has 1 Ge at 2.20 Å, 1 Bi at 2.79 Å (Ge–S–Bi 91°) and 3 Rb (1 at 3.39, 1 at 3.59 and 1 at 3.68 Å). S2 has 1 Ge at 2.24 Å, 2 Bi at 2.68 and 3.09 Å and 1 Rb at 3.38 Å. S3 and S4 have 1 Ge at 2.18 to 2.21 Å, 2 Bi (1 at 2.67 to 2.87 and 1 at 3.35 to 3.43 Å) and 2 Rb at 3.42 to 3.65 Å. The shortest Bi–Ge distance is 3.53 Å and Rb–Ge 3.95 Å.", "Formation energy: −0.763 eV per atom, from bcc Rb (space group Im-3m), rhombohedral Bi (space group R-3m), Ge (space group Fd-3m) and orthorhombic S₈ (space group Fddd).", "Magnetism: no moments.", "r²SCAN had relaxed the crystal to 28.20 Å³ per atom.", "Band gap (r²SCANh): 2.87 eV, indirect, from a point near k = (0.28, 0.17, −0.53) to the zone-boundary point k = (0.5, 0, 0). At their nearest, the two edges' k-points lie 0.28 Å⁻¹ apart. The least direct gap is 2.99 eV, at a point near k = (0.5, 0.09, 0). Spin–orbit coupling, which is left out, may narrow this gap. In our tests on 266 insulators with bismuth, pooled over methods from PBE and r²SCAN to hybrids and G₀W₀, it took 0.45 eV off the gap in the median, and up to 1.7. On this structure r²SCAN's gap is 2.34 eV, and its least direct gap is 2.46 eV. Here k is in the reciprocal axes of the conventional cell."]}, "run_times": {"this_calculation": ["r²SCAN single point, 3 runs (28 atoms): from 18 s to 26 s (both of those: 60 k-points) on 16 vCPUs, summing to 64 s.", "r²SCAN single point (28 atoms, 9 k-points): 9 s on 4 vCPUs (AMD EPYC).", "r²SCAN relaxation (28 atoms, 12 k-points, 9 steps): 21 s on 16 vCPUs (Intel Xeon).", "r²SCANh relaxation (28 atoms, 9 k-points, 8 steps): 79 s on 16 vCPUs (AMD EPYC).", "r²SCAN single point with band energies, 3 runs (28 atoms, 12 k-points): from 8 s (bands at 23 k-points) to 17 s (bands at 26 k-points) on 16 vCPUs, summing to 42 s.", "r²SCANh single point with band energies (28 atoms, 12 k-points, bands at 3 k-points): 28 s on 32 vCPUs (AMD EPYC).", "Together these used 70 vCPU-minutes."]}}